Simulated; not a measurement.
{"formula": "CsCuCdS2", "space_group": "Cmme", "property": "refractive index and optical absorption", "method": {"name": "r²SCAN+rVV10 by independent particles, moved to HSE06's gap, without excitons, local fields, phonons or spin–orbit coupling", "program": "dft", "known_error": "In our tests on 54 crystals with direct gaps over 1.2 eV, it missed the refractive index measured below the gap by 3% on average, while Abbe numbers were about a quarter too high, and absorption near the edge was often only half the measured."}, "notes": ["The onsets share the error of HSE06's gap. In our tests on 80 compounds of Cu or Ag, HSE06 missed the measured gap by 0.35 eV on average, and was usually too narrow.", "The remaining notes are on the crystal's structure and ground state.", "r²SCAN+rVV10 puts Cu's and Ag's filled d levels too high, so such a compound's gap is typically 0.6 to 1.1 eV too narrow, and can close."], "values": {"refractive_index_at_long_wavelengths": 2.16, "electronic_permittivity": 4.66, "refractive_index_at_589_nm": 2.25, "refractive_index_at_589_nm_by_polarisation": {"along a": 2.27, "along b": 2.21, "along c": 2.27}, "birefringence_at_long_wavelengths": 0.049, "birefringence_at_589_nm": 0.058, "abbe_number": 17, "onset_of_direct_absorption_at_1_per_μm_eV": 3.71, "onset_above_band_gap_eV": 0.48, "onset_of_direct_absorption_at_10_per_μm_eV": 4.24, "direct_absorption_at_589_nm_per_μm": 0, "efficiency_of_an_ideal_solar_cell_0.5_μm_thick_by_direct_absorption_percent": 0.6}, "structure": {"cell": {"a": 6.429, "b": 14.149, "c": 5.778}, "sites": [["Cs", "4g", 0, 0.25, 0.2408], ["Cu", "4c", 0, 0, 0], ["Cd", "4b", 0.25, 0, 0.5], ["S", "8m", 0, 0.1059, 0.7353]], "relaxed_in": "r²SCAN+rVV10", "starting_structure": "a calculated one, made by putting other elements into a structure from the Materials Project or the Crystallography Open Database and relaxing it with the learned potential PET-OMat"}, "ground_state": {"method": "r²SCAN+rVV10", "program": "dft", "energy_above_hull_meV_per_atom": 2, "magnetic_order": "none"}, "notes_on_the_results": {"notes": ["Every transition is moved up by 0.94 eV, which makes the least direct gap 3.51 eV, as in HSE06. The band gap in HSE06 is 3.23 eV, and without phonons nothing is absorbed between the two.", "The transition across r²SCAN+rVV10's least direct gap, at Γ, is forbidden or nearly so: its Kane energy 2|p|²/m is under 0.01 eV. The first transition at that point whose mean Kane energy is 1 eV or more lies 0.86 eV higher.", "Some polarisation reaches 1 per μm at 3.58 eV, and at 3.75 eV all of them do, a spread of 0.17 eV. By axis, it is first reached at 3.75 eV along a, 3.72 eV along b and 3.58 eV along c.", "Up to 11 eV, the mean ε₂, smoothed by 0.1 eV, has peaks of 7.1 at 5.3 eV and 5.7 at 7.4 eV."]}, "run_times": {"this_property": ["HSE06 single point with band energies (10 atoms, 36 k-points, bands at 2 k-points): 14 s on 16 vCPUs (Intel Xeon).", "r²SCAN+rVV10 single point with independent-particle optics (10 atoms, 64 k-points, 32-point k-mesh for the optics, 108 bands, k·p interpolation between the k-points): 1.9 min on 4 vCPUs (Intel Xeon).", "r²SCAN+rVV10 single point with independent-particle optics (10 atoms, 64 k-points, 1 k-point for the optics, 21 empty bands): 47 s on 4 vCPUs (Intel Xeon).", "Together these used 15 vCPU-minutes."]}}